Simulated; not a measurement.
{"formula": "Ba2SbO2SI", "space_group": "P2_1/m", "property": "relaxed structure and formation energy", "method": {"name": "r²SCAN+rVV10", "program": "dft"}, "notes": ["A learned potential took the relaxation's first steps, and DFT finished it. No distortion of lower symmetry was looked for, except any that an order of spins or orbitals brings, so the crystal may be unstable against one.", "The values with spin–orbit coupling rest on a further run, with no atom moved. All the others leave it out.", "The hull is built from a list of measured and predicted phases of these elements, in the same method. Most of those were relaxed by a learned potential and then loosely by DFT, which in a few left the potential's cell as it was.", "A label such as Ba1 counts that element's sites, in the structure's order.", "Our list of phases has no other structure of this formula, so none was compared.", "The gap in r²SCAN+rVV10 is typically 20 to 30% too narrow, by our tests."], "values": {"formation_energy_eV_per_atom": -2.223, "energy_above_hull_meV_per_atom": 0, "cohesive_energy_eV_per_atom": 4.72, "band_gap_eV": 2.89, "gap_is_direct": false, "least_direct_gap_eV": 3.08, "density_g_per_cm3": 5.21, "volume_Å3_per_atom": 26.75, "magnetic_order": "none", "formation_energy_with_spin_orbit_eV_per_atom": -2.216, "band_gap_with_spin_orbit_eV": 2.86, "least_direct_gap_with_spin_orbit_eV": 3.02, "dimensions_of_bonding": 3, "is_polar": false, "nearest_neighbours_Å": {"Sb–O": 1.95, "Sb–S": 2.43, "Ba–O": 2.64, "Ba–I": 3.62}, "neighbours": {"Ba1": "4 O (2 at 2.64 and 2 at 2.72 Å), 1 S at 3.27 Å, 3 I (2 at 3.62 and 1 at 3.85 Å) and 1 Sb at 3.63 Å", "Ba2": "2 O at 2.64 Å (74° apart), 3 S (1 at 3.17 and 2 at 3.39 Å), 4 I (1 at 3.71, 2 at 4.11 and 1 at 4.13 Å) and 3 Sb (1 at 3.76 and 2 at 3.82 Å)", "Sb": "2 O at 1.95 Å (95° apart) and 1 S at 2.43 Å [SbO₂S trigonal pyramid]", "O": "1 Sb at 1.95 Å and 3 Ba (2 at 2.64 and 1 at 2.72 Å)", "S": "1 Sb at 2.43 Å and 4 Ba (1 at 3.17, 1 at 3.27 and 2 at 3.39 Å)", "I": "7 Ba at 3.62 to 4.13 Å"}, "shortest_distances_of_other_pairs_Å": {"Sb–Sb": 3.74}, "lowest_mixture_of_other_formulas": [{"formula": "BaSbO2I", "space_group": "Cmcm", "share_of_atoms": 0.714, "formation_energy_eV_per_atom": -2.108, "structure_is_from": "OQMD"}, {"formula": "BaS", "space_group": "Fm-3m", "share_of_atoms": 0.286, "formation_energy_eV_per_atom": -2.448, "structure_is_from": "the Materials Project"}], "energy_above_that_mixture_meV_per_atom": -18}, "structure": {"cell": {"a": 7.739, "b": 6.052, "c": 8.004, "beta": 92.65}, "sites": [["Ba", "2e", 0.0814, 0.25, 0.3423], ["Ba", "2e", 0.3342, 0.25, 0.8215], ["Sb", "2e", 0.6367, 0.25, 0.4666], ["O", "4f", 0.2041, 0.5121, 0.5838], ["S", "2e", 0.4716, 0.25, 0.2012], ["I", "2e", 0.8656, 0.25, 0.8992]], "relaxed_in": "r²SCAN+rVV10", "before_relaxation": {"source": "a calculated one from the Open Quantum Materials Database", "space_group": "P2_1/m", "cell": {"a": 7.778, "b": 6.115, "c": 8.078, "beta": 92.9}, "sites": [["Ba", "2e", 0.0819, 0.25, 0.3419], ["Ba", "2e", 0.3366, 0.25, 0.8218], ["Sb", "2e", 0.6357, 0.25, 0.4653], ["O", "4f", 0.2041, 0.512, 0.5847], ["S", "2e", 0.4696, 0.25, 0.1999], ["I", "2e", 0.8666, 0.25, 0.8992]]}}, "notes_on_the_results": {"notes": ["Through its 4 O, 1 S and 3 I, Ba1 shares faces with 3 Ba, edges with 7 Ba and 1 Sb, and corners with 5 Ba and 3 Sb. Through its 2 O, 3 S and 4 I, Ba2 shares faces with 5 Ba, edges with 7 Ba and 2 Sb, and corners with 5 Ba and 1 Sb. Through its 2 O and 1 S, Sb shares edges with 3 Ba, and corners with 4 Ba.", "The formation energy is relative to bcc Ba, rhombohedral Sb, O₂ molecules, orthorhombic S₈ and solid I₂.", "No moments survive from a start with parallel spins.", "The band gap is indirect, from the zone-boundary point k = (0, 0, 0.5) to Γ. The least direct gap lies at a point near k = (0.21, 0, −0.11). Here k is in the reciprocal axes of the conventional cell."], "on_the_method": {"known_error": "On compounds with a large volume per atom in our tests, it missed measured formation enthalpies by 0.06 eV per atom and volumes by 1.7% on average. Its competing phases and elements may have used any of our builds. Put on one zero, their energies agreed within 0.13 meV per atom in nine of ten, but about one magnetic run in fifty ended in another state."}}, "run_times": {"relaxation_and_ground_state": ["The learned potential PET-MAD, first guess at the structure, which DFT may not use (14 atoms): 10 s on 4 vCPUs (AMD EPYC).", "r²SCAN+rVV10 single point, 2 runs (14 atoms): 8 s (120 k-points) and 9 s (32 k-points, spin-polarised) on 16 vCPUs (AMD EPYC).", "r²SCAN+rVV10 single point (14 atoms, 16 k-points): 13 s on 4 vCPUs (Intel Xeon).", "r²SCAN+rVV10 relaxation (14 atoms, 32 k-points, 6 steps): 10 s on 16 vCPUs (AMD EPYC).", "r²SCAN+rVV10 single point with band energies, 2 runs (14 atoms, 32 k-points): 9 s (bands at 84 k-points) and 16 s (bands at 40 k-points) on 16 vCPUs.", "r²SCAN+rVV10 single point with band energies (14 atoms, 32 k-points, bands at 10 k-points): 17 s on 4 vCPUs (Intel Xeon).", "r²SCAN+rVV10+SOC single point with band energies (14 atoms, 16 k-points, bands at 14 k-points): 10 s on 16 vCPUs (AMD EPYC).", "Together these used 19 vCPU-minutes."]}}